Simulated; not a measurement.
{"material": "amorphous Nb₂O₅", "defect": "interstitial Ni", "method": "These results are calculated by density functional theory, in the hybrid HSE06 unless a key names another functional. The film is modelled by 6 periodic cells, with no surface, which were chosen from 8 for a low energy and a wide gap. First the learned potential PET-MAD-S 1.6 quenched them from the melt at about 60 K/ps, with springs to keep hot anions from pairing. r²SCAN then aged each by keeping whichever of over 100 local disturbances lowered it, and r²SCAN+rVV10 relaxed it to zero stress. Plain r²SCAN then relaxed its atoms once more. Each site is a random hollow of a cell. The film only relaxes about the defect, and isn't melted or annealed with it, so an impurity that was there during growth may be bonded otherwise. The search can move the defect by a bond or more, and to another place at each charge. Our plane-wave PAW DFT code relaxed each charge at fixed volume and spin, first in r²SCAN (500 eV) from distorted starts and from the neighbouring charges' structures, and then in HSE06 (450 eV) from the best of those, and at some sites also from the bond that two holes make in the cell with nothing added, at Γ. Spin–orbit coupling and zero-point motion are left out. Charged cells have Kumagai and Oba's correction, and vertical levels that of Gake et al., both in our own code, with the film's dielectric constants from perturbation theory in r²SCAN, at Γ in one to three of its cells. A carrier that is trapped away from the defect gets a point charge of its own, even in a neutral cell. Where such a neutral has one pair and no spin, the defect's point charge is shifted by the dipole of the ions' moves. With a distant carrier the correction is rough, and can be off by more than the error stated below.", "known_error": "In our tests, mostly on vacancies, H and main-group guests in oxides and nitrides, a site's thermodynamic level in HSE06 moved by 0.05 eV in VASP at the same structures (root mean square), by 0.2 in a cell four times as large, and by 0.2 with 60% more starts, which moved a mean of six sites by 0.1. Most hardly moved, and a few by 1 eV or more. Those starts moved HSE06's vertical levels by 0.4 eV, and formation energies in both HSE06 and r²SCAN by 0.2, apart from two sites in Si₃N₄. Where we compared them, HSE06's gaps of such cells lay from about 1.5 eV under measured ones (SiO₂ and AlN) to about 1 over (Nb₂O₅), so whether a level near an edge is in a real film's gap isn't settled.", "check_against_measurements": "In HSE06, eleven vertical levels in amorphous oxides were 0.9 eV from measured absorption, photoemission and detrapping energies (root mean square), which misses our bar of 0.6, though an absorption also has the attraction that these leave out. The error in a change was 1.2 eV, against 2.1 for predicting none. HSE06's thermodynamic levels in two silicate glasses failed against redox potentials in melts: under 80% of pairs were in order, and changes were worse than predicting none. A melt compensates each charge and these cells don't, and the errors follow the defect's charge, by about 1 eV for each unit.", "warnings": ["Some of these results are doubtful; see the notes after them."], "definitions": "A level is the Fermi level at which two relaxed charges are equal in energy, whatever barrier lies between them. A vertical level keeps the atoms of its first charge, and has no attraction between electron and hole. Each method's edges are its own highest filled and lowest empty levels of the same cell with nothing added. They can be tail states, and they and the film's own traps can lie on the miscoordinated atoms that a fast quench leaves. U is the level at which a charge gains an electron less that at which it loses one. It is given only at sites where every carrier is on or beside the defect, and the spin on the Ni changes in both steps with no bond between anions made or broken, so its mean needn't be the difference of the mean levels. A carrier counts as spread if under about half of it lies in a sphere of 15 atoms' volume. So small a cell can't hold a shallow, hydrogen-like state. A state with no unpaired electron is spin-restricted. Some vertical levels' final states were also tried with two unpaired electrons, of parallel or opposed spins, and the lowest that is on or beside the defect counts. Each method has its own state of each charge, which is the lowest that it found before any correction, except that one with a spread carrier has to be 0.7 eV lower to count, and one with a carrier trapped elsewhere 0.5 eV. Charges that weren't tried can be lower, as the film itself can trap further carriers. A bond is any contact within 0.45 Å of the covalent radii's sum that no third atom bridges at over 80°. But two cations, or two anions, that have two N or O neighbours in common count as bonded only if they share a filled orbital near the gap. Formation energies have the Fermi level at the method's own valence edge, and exchange atoms with fcc Ni. They leave out what the glass itself gained, where undoing the defect shows a gain. If the Ni held all the change, its formal valence would be the charge.", "charges_tried": ["+4", "+3", "+2", "+1", "0"], "sites": 6, "levels": [{"charges": "+4/+3", "above_valence_edge_in_hse06_ev": {"mean": 1.74, "standard_deviation": 0.2, "sites": 6}, "below_conduction_edge_in_hse06_ev": {"mean": 2.58, "standard_deviation": 0.18, "sites": 6}, "above_valence_edge_by_site_in_hse06_ev": [1.79, 1.55, 1.86, 1.43, 1.91, 1.87], "above_valence_edge_where_all_carriers_are_on_or_beside_the_defect_in_hse06_ev": {"mean": 1.67, "standard_deviation": 0.17, "sites": 2}, "above_valence_edge_in_r2scan_ev": {"mean": 0.44, "standard_deviation": 0.27, "sites": 6}, "notes_on_hse06": ["At 4 of the 6 sites a carrier lies mainly on the film's atoms beyond the defect's first neighbours at charge +4, in a trap that the film has anyway or that the defect made.", "At 1 of the 6 sites the spin changes on the atoms beside the Ni, and hardly on the Ni itself."]}, {"charges": "+3/+2", "above_valence_edge_in_hse06_ev": {"mean": 1.1, "standard_deviation": 0.21, "sites": 6}, "below_conduction_edge_in_hse06_ev": {"mean": 3.21, "standard_deviation": 0.19, "sites": 6}, "above_valence_edge_by_site_in_hse06_ev": [0.85, 1.29, 1.29, 0.97, 1.3, 0.9], "above_valence_edge_in_r2scan_ev": {"mean": 0.82, "standard_deviation": 0.32, "sites": 6}, "notes_on_hse06": ["At 3 of the 6 sites the spin changes on the atoms beside the Ni, and hardly on the Ni itself."]}, {"charges": "+2/+1", "above_valence_edge_in_hse06_ev": {"mean": 3.47, "standard_deviation": 0.29, "sites": 6}, "below_conduction_edge_in_hse06_ev": {"mean": 0.84, "standard_deviation": 0.36, "sites": 6}, "above_valence_edge_by_site_in_hse06_ev": [3.83, 3.6, 3.09, 3.71, 3.32, 3.27], "above_valence_edge_in_r2scan_ev": {"mean": 2.63, "standard_deviation": 0.31, "sites": 6}}, {"charges": "+1/0", "above_valence_edge_in_hse06_ev": {"mean": 4.06, "standard_deviation": 0.15, "sites": 6}, "below_conduction_edge_in_hse06_ev": {"mean": 0.25, "standard_deviation": 0.17, "sites": 6}, "above_valence_edge_by_site_in_hse06_ev": [3.86, 4.26, 4.07, 4.21, 3.99, 4.01], "above_valence_edge_where_all_carriers_are_on_or_beside_the_defect_in_hse06_ev": {"mean": 4.23, "standard_deviation": 0.03, "sites": 2}, "above_valence_edge_in_r2scan_ev": {"mean": 3.22, "standard_deviation": 0.2, "sites": 6}, "notes_on_hse06": ["At 4 of the 6 sites a carrier lies mainly on the film's atoms beyond the defect's first neighbours at charge 0, in a trap that the film has anyway or that the defect made.", "At 1 of the 6 sites it lies above the conduction edge, so charge 0 is at best metastable."]}, {"charges": "+4/+2", "above_valence_edge_in_hse06_ev": {"mean": 1.42, "standard_deviation": 0.15, "sites": 6}, "below_conduction_edge_in_hse06_ev": {"mean": 2.89, "standard_deviation": 0.12, "sites": 6}, "above_valence_edge_by_site_in_hse06_ev": [1.32, 1.42, 1.58, 1.2, 1.6, 1.38], "above_valence_edge_where_all_carriers_are_on_or_beside_the_defect_in_hse06_ev": {"mean": 1.37, "standard_deviation": 0.07, "sites": 2}, "above_valence_edge_in_r2scan_ev": {"mean": 0.63, "standard_deviation": 0.17, "sites": 6}, "notes_on_hse06": ["At 4 of the 6 sites a carrier lies mainly on the film's atoms beyond the defect's first neighbours at charge +4, in a trap that the film has anyway or that the defect made."]}], "vertical_levels": [{"from_charge": "+3", "to_charge": "+4", "above_valence_edge_in_hse06_ev": {"mean": -0.45, "sites": 1}, "below_conduction_edge_in_hse06_ev": {"mean": 4.69, "sites": 1}, "above_valence_edge_by_site_in_hse06_ev": [null, -0.45, null, null, null, null], "notes_on_hse06": ["At 5 of the 6 sites there is no value, as a carrier lay away from the defect, the orbital nearest the gap wasn't the defect's, the changed state wasn't found on it, or a calculation failed. Any mean leaves such sites out.", "At 1 of the 6 sites it lies within the valence band."]}, {"from_charge": "+3", "to_charge": "+2", "above_valence_edge_in_hse06_ev": {"mean": 2.59, "standard_deviation": 0.27, "sites": 6}, "below_conduction_edge_in_hse06_ev": {"mean": 1.72, "standard_deviation": 0.27, "sites": 6}, "above_valence_edge_by_site_in_hse06_ev": [2.1, 2.67, 2.5, 2.64, 2.71, 2.92]}, {"from_charge": "+2", "to_charge": "+3", "above_valence_edge_in_hse06_ev": {"mean": -0.24, "standard_deviation": 0.11, "sites": 5}, "below_conduction_edge_in_hse06_ev": {"mean": 4.55, "standard_deviation": 0.16, "sites": 5}, "above_valence_edge_by_site_in_hse06_ev": [-0.18, -0.12, -0.23, -0.42, -0.23, null], "notes_on_hse06": ["At 5 of the 6 sites it lies within the valence band.", "At 1 of the 6 sites there is no value, as a carrier lay away from the defect, the orbital nearest the gap wasn't the defect's, the changed state wasn't found on it, or a calculation failed. Any mean leaves such sites out."]}, {"from_charge": "+1", "to_charge": "+2", "above_valence_edge_in_hse06_ev": {"mean": 2.11, "standard_deviation": 0.22, "sites": 6}, "below_conduction_edge_in_hse06_ev": {"mean": 2.2, "standard_deviation": 0.25, "sites": 6}, "above_valence_edge_by_site_in_hse06_ev": [1.86, 2.41, 2.01, 2.21, 1.92, 2.27]}, {"from_charge": "0", "to_charge": "+1", "above_valence_edge_in_hse06_ev": {"mean": 2.69, "standard_deviation": 0.19, "sites": 2}, "below_conduction_edge_in_hse06_ev": {"mean": 1.58, "standard_deviation": 0.15, "sites": 2}, "above_valence_edge_by_site_in_hse06_ev": [null, 2.56, null, 2.83, null, null], "notes_on_hse06": ["At 4 of the 6 sites there is no value, as a carrier lay away from the defect, the orbital nearest the gap wasn't the defect's, the changed state wasn't found on it, or a calculation failed. Any mean leaves such sites out."]}], "u_by_charge_in_hse06_ev": {"+2": {"mean": 2.04, "standard_deviation": 0.26, "sites": 3}, "+1": {"mean": 0.58, "standard_deviation": 0.11, "sites": 2}}, "states_in_hse06": [{"charge": "+4", "sites_by_where_its_carriers_lie": {"some trapped elsewhere in the film": 4, "on or beside the defect": 2}, "sites_where_it_is_the_lowest_of_the_charges_tried_somewhere_in_the_gap": 6, "sites_by_unpaired_electrons": {"2": 6}, "sites_by_element_with_most_spin": {"Ni": 6}, "sites_with_a_new_bond_between_anions": {"O–O": 6}, "the_guests_spin_and_bonds_are_of": "the 2 of these sites with no carrier elsewhere", "spin_on_the_added_Ni_where_the_state_has_unpaired_electrons": {"mean": 1.75, "standard_deviation": 0.0, "sites": 2}, "bonds_of_the_added_Ni": {"O": {"mean_number": 5.0, "mean_length_angstrom": 2.03}}, "formation_energy_in_r2scan_ev": {"mean": -5.3, "standard_deviation": 0.43, "sites": 6}}, {"charge": "+3", "sites_by_where_its_carriers_lie": {"on or beside the defect": 6}, "sites_where_it_is_the_lowest_of_the_charges_tried_somewhere_in_the_gap": 0, "sites_by_unpaired_electrons": {"1": 4, "3": 2}, "sites_by_element_with_most_spin": {"Ni": 6}, "spin_on_the_added_Ni_where_the_state_has_unpaired_electrons": {"mean": 1.35, "standard_deviation": 0.5, "sites": 6}, "bonds_of_the_added_Ni": {"O": {"mean_number": 4.3, "mean_length_angstrom": 1.92}}, "formation_energy_in_r2scan_ev": {"mean": -4.86, "standard_deviation": 0.43, "sites": 6}}, {"charge": "+2", "sites_by_where_its_carriers_lie": {"on or beside the defect": 6}, "sites_where_it_is_the_lowest_of_the_charges_tried_somewhere_in_the_gap": 6, "sites_by_unpaired_electrons": {"2": 6}, "sites_by_element_with_most_spin": {"Ni": 6}, "spin_on_the_added_Ni_where_the_state_has_unpaired_electrons": {"mean": 1.74, "standard_deviation": 0.03, "sites": 6}, "bonds_of_the_added_Ni": {"O": {"mean_number": 4.8, "mean_length_angstrom": 2.04}}, "formation_energy_in_r2scan_ev": {"mean": -4.04, "standard_deviation": 0.39, "sites": 6}}, {"charge": "+1", "sites_by_where_its_carriers_lie": {"on or beside the defect": 6}, "sites_where_it_is_the_lowest_of_the_charges_tried_somewhere_in_the_gap": 6, "sites_by_unpaired_electrons": {"1": 6}, "sites_by_element_with_most_spin": {"Ni": 6}, "spin_on_the_added_Ni_where_the_state_has_unpaired_electrons": {"mean": 0.97, "standard_deviation": 0.03, "sites": 6}, "bonds_of_the_added_Ni": {"O": {"mean_number": 3.3, "mean_length_angstrom": 2.0}}, "formation_energy_in_r2scan_ev": {"mean": -1.4, "standard_deviation": 0.17, "sites": 6}}, {"charge": "0", "sites_by_where_its_carriers_lie": {"some trapped elsewhere in the film": 4, "on or beside the defect": 2}, "sites_where_it_is_the_lowest_of_the_charges_tried_somewhere_in_the_gap": 5, "sites_by_unpaired_electrons": {"2": 4, "0": 2}, "sites_by_element_with_most_spin": {"Ni": 4}, "the_guests_spin_and_bonds_are_of": "the 2 of these sites with no carrier elsewhere", "bonds_of_the_added_Ni": {"O": {"mean_number": 2.5, "mean_length_angstrom": 1.89}, "Nb": {"mean_number": 0.5, "mean_length_angstrom": 2.39}}, "formation_energy_in_r2scan_ev": {"mean": 1.81, "standard_deviation": 0.26, "sites": 6}}], "film": {"cells": 6, "atoms_in_a_cell": {"Nb": 30, "O": 75}, "atoms_of_all_its_cells_by_number_of_bonds_in_r2scan": {"Nb": {"4": 2, "5": 55, "6": 112, "7": 11}, "O": {"1": 3, "2": 316, "3": 127, "4": 4}}, "density_in_r2scan_rvv10_g_per_cm3": 4.32, "static_dielectric_constant_in_r2scan": 28.46, "electronic_dielectric_constant_in_r2scan": 4.97, "gap_in_hse06_ev": 4.31, "gap_in_r2scan_ev": 3.21, "cells_found_to_trap_one_hole_stably_with_nothing_added_in_hse06": "6 of 6", "level_of_that_hole_above_valence_edge_in_hse06_ev": {"mean": 1.13, "standard_deviation": 0.15, "sites": 6}, "cells_found_to_trap_one_electron_stably_with_nothing_added_in_hse06": "6 of 6", "level_of_that_electron_above_valence_edge_in_hse06_ev": {"mean": 3.94, "standard_deviation": 0.12, "sites": 6}}, "notes_on_the_results": {"warnings": ["A later check found that this learned potential's quench tends to leave Nb₂O₅ too open. We haven't tested how that affects the defects."]}, "run_times": ["a batch of r²SCAN relaxations in our DFT code, 230 runs (105 to 106 atoms): 14 to 990 s each on 16 vCPUs (AMD EPYC, Intel Xeon).", "a batch of HSE06 relaxations in our DFT code, 59 runs (105 to 106 atoms): 43 to 1,895 s each on 16 vCPUs (AMD EPYC).", "a batch of HSE06 single points in our DFT code, 6 runs (106 atoms): 274 to 616 s each on 16 vCPUs (AMD EPYC).", "a further HSE06 relaxation in our DFT code, 5 runs (106 atoms): 353 to 680 s each on 16 vCPUs (Intel Xeon).", "a further HSE06 relaxation in our DFT code, 6 runs (106 atoms): 358 to 1,796 s each on 8 vCPUs (Intel Xeon).", "a further r²SCAN relaxation in our DFT code, 5 runs (106 atoms): 45 to 194 s each on 16 vCPUs (Intel Xeon).", "a further HSE06 single point in our DFT code, 2 runs (106 atoms): 536 to 565 s each on 8 vCPUs (Intel Xeon)."]}